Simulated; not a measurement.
{"formula": "WO3", "space_group": "P-42_1m", "property": "pair of antisites", "of": {"defect": "O and W on each other's sites", "ends_as": "another defect, in which an exchanged atom lies far from the site that it was given", "charge": 0}, "method": {"name": "r²SCAN supercell, relaxed in a fixed cell", "program": "dft", "known_error": "It wasn't checked against measurement; in seven tests a larger cell changed it by up to 0.34 eV, and may change it by more where the two atoms aren't neighbours or leave their sites."}, "notes": ["Those differ slightly, which adds to the error of any difference between the runs, and can by itself fail a check.", "Two nearby atoms of unlike elements, from among O and W, were exchanged in a supercell of 64 atoms that repeats every 10.7 Å, and all atoms were relaxed in the fixed cell.", "Only the neutral defect was calculated, though in a crystal with a gap a charged one may cost less.", "An element's sites are numbered in the order in which the structure lists them.", "The values leave out spin–orbit coupling.", "The remaining notes are on the crystal's structure and ground state.", "The gap in r²SCAN is typically 20 to 30% too narrow, by our tests."], "caution": "Some of these results are doubtful; see the notes after them.", "values": {"energy_to_exchange_two_nearby_atoms_eV": 9.76}, "structure": {"cell": {"a": 7.563, "c": 3.901}, "sites": [["W", "4e", 0.2309, 0.7309, 0.0599], ["O", "4e", 0.2437, 0.7437, 0.5093], ["O", "8f", 0.0057, 0.2509, 0.005]], "relaxed_in": "r²SCAN", "starting_structure": "a calculated one from the Materials Project"}, "ground_state": {"method": "r²SCAN", "program": "dft", "energy_above_hull_meV_per_atom": 0, "magnetic_order": "none"}, "notes_on_the_results": {"notes": ["The cheapest pair that stays exchanged is O2–W (4.44 Å), whose exchange takes 9.76 eV.", "The exchanged W ends 1.5 Å and the exchanged O ends 2.3 Å from the site that it was given, so the energy is that of what the swap turns into, and not of a plain pair of antisites. The distances that shorten by 0.4 Å or more, to under 3.6 Å, are 2 O–W from 2.71 to 1.88 Å, 1 O–W from 4.02 to 1.91 Å, 1 O–W from 3.90 to 1.92 Å, 1 O–W from 3.77 to 1.92 Å, 1 O–W from 2.73 to 2.00 Å, 2 O–W from 2.64 to 2.12 Å and 47 more, which may include new bonds. Besides, 7 O and 3 W move by 0.7 to 2.7 Å.", "The crystal's gap in r²SCAN is 1.63 eV, and the swap leaves 2.0 electrons in it, about 1.0 eV above the valence band, and 2.0 electrons in levels about 0.1 eV under the conduction band. In so small a cell, the swap's energy can lie 0.5 eV from a lone one's.", "A learned potential (PET-OMat) finds the crystal itself ready to distort, which may be its own error, so DFT started from the undistorted crystal. Other minima weren't looked for, and one may be lower. Also relaxed: O2–W (4.02 Å), 0.42 eV higher; O2–W (4.20 Å), 0.60 eV higher; O2–W (4.29 Å), 2.23 eV higher; O2–W (4.16 Å), 2.71 eV higher; O2–W (4.61 Å), 3.19 eV higher. O1–W (1.76 Å), O2–W (2.01 Å), O2–W (1.81 Å), O1–W (2.15 Å), O2–W (4.49 Å) and O2–W (4.10 Å) don't count, since on relaxing one of the two atoms goes back to its own site, or to another site of its element, or a like atom takes the site that it left. The relaxation kept any symmetry that the pair has, which may be all that stops its atoms from going back."]}, "run_times": {"this_property": ["The learned potential PET-OMat, relaxations of a supercell with an antisite pair, 2 runs (64 atoms): 85 s (3 defect positions) and 94 s (9 defect positions) on 16 vCPUs (Intel Xeon).", "r²SCAN relaxation in a fixed cell, 15 runs (64 atoms, 2×2×2 k-mesh): from 36 s (8 steps) to 3.8 min (44 steps) on 16 vCPUs (AMD EPYC), summing to 36 min.", "r²SCAN single point, 24 runs (64 atoms): from 23 s to 63 s (both of those: 2×2×2 k-mesh, spin-polarised) on 16 vCPUs (AMD EPYC), summing to 14 min.", "r²SCAN single point, 2 runs (16 atoms): 8 s (32 k-points) and 10 s (64 k-points) on 4 vCPUs (AMD EPYC).", "r²SCAN single point, 3 runs (64 atoms, 2×2×2 k-mesh, spin-polarised): 84 s to 1.8 min each on 16 vCPUs (AMD EPYC), summing to 4.9 min.", "Together these used 16 vCPU-hours.", "Its runs, timed or not, include those on the perfect crystal."]}}